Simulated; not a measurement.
{"material": "amorphous SiO₂/largely crystalline HfO₂ with an oxide layer of Ta, at 3.6×10¹⁴ cations/cm²", "family": "thinner and thicker dipole layers between amorphous silica and largely crystalline hafnia", "design": {"dopant": "Ta", "codopant": null, "share": 50, "cations": 4}, "added_cations_1e14_per_cm2": {"Ta": 3.63}, "method": "Learned potentials made this structure. NEP89 quenched the two films, and PET-MAD relaxed them, and then, with every mass set to 25 u, melted the middle of the stack at 5000 K, held it at 3200 K for 4.5 ps, cooled it to 1400 K in 9 ps and then to 100 K, and relaxed it. r²SCAN at 500 eV (PAW, Γ point, dipole correction) then relaxed it for up to 12 steps, towards 0.12 eV/Å. Atoms tagged 0 stayed where the potentials put them, and those tagged 2 moved as one body. The undoped stacks' and crystalline oxides' values were calculated beforehand in the DFT code, with the same PAW files. A threshold shift is the vacuum step of a blank, which is the same stack with a layer of HfO₂, less this stack's. The blank's layer has as many cations as this one. What HSE06 adds to the blank is taken from a blank with eight. No cell was tested for whether bonds still join the silica to the hafnia.", "check_against_measurements": "At this dose the method failed its check. With La, Al and Y, mean shifts from the blank were 0.165 V off, where predicting no shift gives 0.166, though the three came out in the measured order. From the stack with no layer, which wasn't the check's zero, they were 0.05 V off. The measured values were interpolated or scaled from other doses, and the other elements and quantities are unchecked at this one. Measured with Ta alone, in other stacks: about +0.1 V from a cap of unknown dose (Sato et al., VLSI Symposium 2008).", "limits": "There is no silicon channel, gate metal or fixed charge, and the layer was put at the interface by hand. The potentials have no explicit long-range electrostatics. PET-MAD's energies favour large dipoles more than r²SCAN's do, so it probably exaggerates differences between layers. The slab's free faces can set its gap. The melt's height is fixed by an assumed volume for each oxide, which the added thickness mostly repeats.", "note": "This is one small glass. Its step scatters from glass to glass by 0.6 to 1.2 V, depending on the layer, so only the mean of many is a prediction. A state's shares are as the DFT code divides it among the atoms, and another division would give other shares.", "zero_of_the_shifts": "The blank only adds HfO₂ to HfO₂, which should shift nothing, yet its vacuum step lies 0.21 ± 0.05 V from that of the stack with no layer, for an unknown cause. So the zero of these shifts is unsure by about that much, and those from the blank were mostly more negative than the measured ones.", "threshold_shift_of_all_cells_V": {"mean": -0.264, "standard_error": 0.068, "cells": 128, "mean_from_the_stack_with_no_layer": -0.051}, "r2SCAN": {"vacuum_step_hafnia_less_silica_eV": -0.849, "slab_gap_eV": 3.775, "highest_filled_state_shares": {"Si": 0.0, "O": 0.95, "Hf": 0.05, "Ta": 0.0}, "lowest_empty_state_shares": {"Si": 0.0, "O": 0.49, "Hf": 0.5, "Ta": 0.01}, "threshold_shift_V": -1.32, "largest_force_left_eV_per_angstrom": 0.05, "dopants": {"Ta": {"effective_coordination_number": 4.78, "oxygen_bond_angstrom": 1.929, "share_of_its_oxygens_on_Si": 0.3, "share_of_its_oxygens_on_Hf": 0.8}}, "Si_O_Si_bridges": 42, "oxygens_on_one_Si": 12, "O_O_bonds": 0}, "structure_from_the_learned_potentials": {"cell_angstrom": [10.5, 10.5, 29.0], "elements": "Si Si O O Si O Si O Si Si O O O O O O Si O O Si O O Si O O O O O Si O O O O Si O O Si Si O O Si O Si Si O O Si Si O O O O O O Si O O O O O O O Si O O Si O Si Si O O Si O O O O O O Hf O Hf O O O Hf O O O O O O O Hf O O Hf O O O Hf O Hf Hf Hf Hf O Hf O Hf Hf O Hf O O O O O Hf O O Hf Hf O O Hf Hf O O O O O O O O O Hf Hf O O O Hf O Hf Hf Ta O O O O O O Ta O O O Ta O Ta", "tags": "01010000111000011101111001001111111001100001110001010110001110011110111022211112211121111122122211112122122121122121211221212111121112221121111211111111111111", "positions_angstrom": [[4.026, 0.804, 6.457], [9.086, 4.109, 11.14], [7.85, 9.579, 5.611], [4.594, 7.674, 8.985], [6.425, 9.243, 6.369], [7.815, 1.216, 8.825], [9.622, 6.257, 6.286], [5.628, 2.714, 9.104], [4.491, 5.818, 13.212], [2.762, 2.258, 11.122], [0.988, 6.424, 12.216], [0.784, 2.546, 5.766], [5.471, 4.987, 5.817], [0.204, 5.222, 5.586], [9.85, 6.064, 7.905], [5.97, 6.091, 12.578], [6.936, 2.1, 9.87], [2.382, 9.6, 9.496], [6.724, 6.075, 7.878], [5.852, 6.615, 9.196], [10.124, 4.452, 9.945], [3.535, 3.508, 10.466], [0.485, 2.752, 13.293], [9.876, 7.841, 5.939], [8.093, 5.905, 5.777], [5.991, 10.307, 15.76], [2.8, 4.302, 5.705], [1.184, 4.244, 7.779], [7.27, 6.594, 11.782], [6.346, 1.199, 11.063], [1.664, 5.977, 9.702], [1.912, 1.703, 9.86], [0.144, 1.456, 14.187], [4.638, 3.955, 9.392], [5.336, 5.276, 9.964], [3.598, 0.368, 7.99], [8.024, 10.09, 8.734], [2.239, 6.381, 11.208], [3.516, 2.008, 14.824], [4.524, 2.376, 6.301], [1.084, 0.961, 6.069], [5.212, 10.276, 5.985], [9.383, 9.387, 6.181], [8.644, 9.315, 11.718], [9.75, 3.351, 12.421], [4.828, 9.597, 10.679], [1.238, 4.073, 6.167], [2.177, 0.593, 8.779], [4.113, 4.438, 7.958], [3.796, 1.213, 11.751], [6.049, 7.687, 5.97], [3.368, 5.553, 12.059], [2.629, 0.649, 5.589], [8.094, 9.56, 10.239], [8.91, 2.043, 17.527], [6.734, 9.429, 7.971], [9.28, 9.691, 7.786], [1.032, 0.646, 7.657], [7.882, 3.231, 10.511], [1.688, 2.579, 12.232], [2.98, 7.795, 11.074], [10.432, 10.447, 5.488], [4.257, 4.004, 6.4], [6.758, 3.492, 19.186], [6.893, 7.166, 10.312], [3.683, 8.705, 9.956], [10.187, 8.98, 11.704], [0.467, 5.274, 8.799], [5.135, 0.324, 11.674], [8.086, 7.88, 12.475], [0.673, 9.182, 14.187], [6.55, 6.152, 6.284], [5.396, 9.914, 22.7], [7.862, 8.495, 21.358], [2.847, 10.038, 22.814], [1.592, 3.162, 19.148], [3.71, 8.935, 16.735], [0.192, 1.311, 20.866], [6.764, 3.728, 15.685], [10.37, 10.065, 22.857], [9.698, 1.491, 22.504], [4.406, 4.456, 14.147], [0.106, 8.282, 20.759], [10.05, 6.533, 14.84], [9.465, 4.828, 22.371], [7.87, 7.896, 16.034], [2.29, 3.153, 16.894], [5.921, 8.063, 17.578], [10.28, 1.165, 17.262], [10.394, 5.037, 20.613], [2.958, 6.695, 22.741], [7.886, 4.643, 21.187], [5.67, 1.916, 18.68], [0.462, 3.154, 22.65], [8.331, 6.521, 22.831], [6.618, 10.099, 21.131], [7.664, 1.1, 18.03], [0.252, 8.933, 16.719], [5.268, 5.284, 20.698], [0.116, 8.182, 18.503], [5.426, 1.439, 20.895], [4.465, 8.755, 18.669], [4.101, 8.377, 22.252], [1.791, 3.15, 21.125], [1.665, 1.329, 18.15], [2.614, 8.404, 20.838], [1.503, 10.101, 21.207], [9.686, 6.317, 17.83], [4.153, 1.191, 22.504], [10.4, 7.645, 13.215], [5.444, 5.302, 16.5], [9.523, 8.17, 22.408], [0.271, 6.581, 22.713], [7.295, 6.358, 19.378], [2.692, 4.942, 20.897], [1.37, 10.011, 19.095], [5.679, 1.881, 23.512], [2.584, 4.839, 18.287], [6.821, 2.219, 14.206], [8.549, 3.101, 23.213], [6.827, 6.469, 21.314], [8.78, 4.876, 19.113], [7.937, 1.011, 21.783], [4.07, 6.597, 18.419], [4.221, 5.078, 22.406], [4.301, 6.958, 16.219], [5.993, 10.208, 19.018], [3.755, 0.823, 18.159], [1.941, 0.49, 16.246], [3.378, 3.155, 22.575], [8.79, 8.945, 18.617], [4.253, 3.819, 18.682], [1.211, 3.857, 14.299], [5.45, 6.907, 22.688], [2.631, 1.286, 20.983], [1.585, 6.605, 21.143], [5.765, 5.232, 18.546], [5.268, 8.375, 20.578], [5.91, 4.434, 23.192], [8.436, 2.758, 16.178], [4.086, 0.586, 16.151], [4.22, 7.042, 14.248], [7.441, 9.494, 17.329], [6.739, 2.948, 22.273], [0.199, 10.419, 15.494], [9.394, 3.085, 18.658], [2.802, 5.521, 16.297], [8.61, 10.401, 15.536], [8.436, 5.482, 11.716], [8.239, 10.469, 12.771], [1.494, 6.576, 19.044], [7.11, 0.438, 14.259], [5.439, 2.25, 16.711], [7.679, 5.226, 14.786], [7.685, 4.914, 17.32], [2.853, 3.718, 15.172], [5.592, 10.36, 13.155], [8.656, 6.27, 16.053]]}, "structure_after_r2SCAN": {"cell_angstrom": [10.5, 10.5, 29.0], "elements": "Si Si O O Si O Si O Si Si O O O O O O Si O O Si O O Si O O O O O Si O O O O Si O O Si Si O O Si O Si Si O O Si Si O O O O O O Si O O O O O O O Si O O Si O Si Si O O Si O O O O O O Hf O Hf O O O Hf O O O O O O O Hf O O Hf O O O Hf O Hf Hf Hf Hf O Hf O Hf Hf O Hf O O O O O Hf O O Hf Hf O O Hf Hf O O O O O O O O O Hf Hf O O O Hf O Hf Hf Ta O O O O O O Ta O O O Ta O Ta", "tags": "01010000111000011101111001001111111001100001110001010110001110011110111022211112211121111122122211112122122121122121211221212111121112221121111211111111111111", "positions_angstrom": [[4.026, 0.804, 6.457], [9.02, 4.186, 11.087], [7.85, 9.579, 5.611], [4.571, 7.684, 8.932], [6.425, 9.243, 6.369], [7.815, 1.216, 8.825], [9.622, 6.257, 6.286], [5.628, 2.714, 9.104], [4.457, 5.94, 13.174], [2.723, 2.307, 11.091], [0.963, 6.569, 12.209], [0.784, 2.546, 5.766], [5.471, 4.987, 5.817], [0.204, 5.222, 5.586], [9.85, 6.064, 7.905], [5.901, 6.247, 12.506], [6.931, 2.103, 9.859], [2.366, 9.599, 9.49], [6.724, 6.075, 7.878], [5.836, 6.639, 9.175], [10.099, 4.471, 9.923], [3.531, 3.537, 10.449], [0.441, 2.929, 13.22], [9.876, 7.841, 5.939], [8.093, 5.905, 5.777], [5.828, 10.64, 15.704], [2.8, 4.302, 5.705], [1.184, 4.244, 7.779], [7.236, 6.703, 11.74], [6.311, 1.221, 11.049], [1.644, 5.988, 9.712], [1.895, 1.729, 9.827], [0.052, 1.661, 14.117], [4.651, 3.967, 9.391], [5.343, 5.297, 9.955], [3.598, 0.368, 7.99], [8.024, 10.09, 8.734], [2.211, 6.416, 11.212], [3.327, 2.245, 14.679], [4.524, 2.376, 6.301], [1.084, 0.961, 6.069], [5.212, 10.276, 5.985], [9.383, 9.387, 6.181], [8.595, 9.422, 11.735], [9.685, 3.482, 12.38], [4.814, 9.623, 10.637], [1.238, 4.073, 6.167], [2.177, 0.593, 8.779], [4.113, 4.438, 7.958], [3.729, 1.231, 11.707], [6.049, 7.687, 5.97], [3.298, 5.55, 12.088], [2.629, 0.649, 5.589], [8.081, 9.582, 10.237], [8.71, 2.363, 17.366], [6.734, 9.429, 7.971], [9.28, 9.691, 7.786], [1.032, 0.646, 7.657], [7.853, 3.256, 10.478], [1.639, 2.695, 12.168], [3.024, 7.786, 11.055], [10.432, 10.447, 5.488], [4.257, 4.004, 6.4], [6.551, 3.818, 19.096], [6.86, 7.253, 10.263], [3.683, 8.711, 9.924], [10.152, 9.145, 11.736], [0.467, 5.274, 8.799], [5.08, 0.357, 11.634], [8.065, 7.967, 12.446], [0.649, 9.398, 14.185], [6.55, 6.152, 6.284], [5.142, 10.256, 22.591], [7.608, 8.837, 21.248], [2.592, 10.38, 22.704], [1.376, 3.494, 19.024], [3.522, 9.255, 16.599], [-0.064, 1.667, 20.753], [6.519, 4.033, 15.508], [10.115, 10.408, 22.747], [9.444, 1.833, 22.394], [4.476, 4.613, 14.171], [-0.148, 8.603, 20.651], [9.896, 6.784, 14.828], [9.211, 5.171, 22.261], [7.664, 8.201, 15.932], [2.151, 3.414, 16.781], [5.715, 8.391, 17.481], [10.096, 1.489, 17.134], [10.148, 5.354, 20.508], [2.703, 7.037, 22.632], [7.632, 4.985, 21.077], [5.484, 2.239, 18.562], [0.207, 3.496, 22.54], [8.077, 6.863, 22.722], [6.363, 10.441, 21.021], [7.465, 1.431, 17.905], [0.066, 9.208, 16.668], [5.018, 5.613, 20.59], [-0.134, 8.47, 18.431], [5.172, 1.781, 20.785], [4.269, 9.085, 18.552], [3.847, 8.72, 22.142], [1.537, 3.492, 21.015], [1.461, 1.636, 18.067], [2.36, 8.746, 20.728], [1.248, 10.443, 21.098], [9.425, 6.624, 17.756], [3.899, 1.533, 22.395], [10.426, 7.83, 13.225], [5.252, 5.677, 16.404], [9.269, 8.512, 22.299], [0.017, 6.923, 22.603], [7.052, 6.681, 19.268], [2.437, 5.285, 20.787], [1.137, 10.338, 19.001], [5.424, 2.224, 23.402], [2.366, 5.165, 18.18], [6.632, 2.437, 14.06], [8.294, 3.443, 23.103], [6.573, 6.812, 21.204], [8.527, 5.161, 19.014], [7.682, 1.353, 21.673], [3.84, 6.927, 18.294], [3.966, 5.42, 22.296], [4.076, 7.266, 16.099], [5.797, 10.536, 18.918], [3.571, 1.119, 18.058], [1.764, 0.771, 16.19], [3.123, 3.497, 22.465], [8.561, 9.262, 18.54], [4.036, 4.154, 18.565], [1.129, 4.085, 14.184], [5.195, 7.249, 22.578], [2.377, 1.628, 20.873], [1.33, 6.947, 21.033], [5.538, 5.557, 18.439], [5.01, 8.72, 20.466], [5.655, 4.776, 23.082], [8.205, 3.056, 16.017], [3.895, 0.873, 16.054], [4.085, 7.201, 14.123], [7.239, 9.808, 17.239], [6.484, 3.29, 22.163], [0.053, 10.666, 15.427], [9.187, 3.413, 18.494], [2.608, 5.802, 16.179], [8.466, 10.678, 15.479], [8.351, 5.553, 11.63], [8.153, 10.586, 12.753], [1.259, 6.887, 18.926], [6.977, 0.67, 14.188], [5.214, 2.606, 16.602], [7.481, 5.537, 14.671], [7.453, 5.195, 17.201], [2.749, 3.963, 15.097], [5.506, 10.42, 13.128], [8.43, 6.566, 15.974]]}, "run_times": ["melt and quench of 2 cells with the learned potential PET-MAD, 64 runs (158 atoms): 1,997 to 5,531 s each on 4 vCPUs (AMD EPYC, Intel Xeon).", "r²SCAN relaxation, 128 runs (158 atoms): 118 to 1,079 s each on 16 vCPUs (AMD EPYC, Intel Xeon).", "HSE06 single point, 4 runs (158 atoms): 459 to 984 s each on 16 vCPUs (AMD EPYC, Intel Xeon)."]}